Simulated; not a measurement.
{"formula": "Ca2NiIr2", "space_group": "Immm", "property": "plasma frequency and Fermi velocity", "method": {"name": "r²SCAN", "program": "The DFT code and BoltzTraP2 26.3.1", "known_error": "In our tests on 28 metals, its plasma frequencies missed the measured ones by 13% in the median and were mostly too high, most of all in the magnets Fe and FeSn, at 1.7 and 2.6 times the measured."}, "notes": ["BoltzTraP2 interpolated the bands from 320 irreducible k-points. The sums over the Fermi surface are at 300 K, without spin–orbit coupling. The plasma frequency is Drude's, unscreened. All electrons are taken to have one mean free path λ, which isn't calculated. Correlations that make electrons heavier are left out."], "structure": {"cell": {"a": 4.386, "b": 4.96, "c": 9.051}, "sites": [["Ca", "4i", 0, 0, 0.3063], ["Ni", "2b", 0, 0.5, 0.5], ["Ir", "4g", 0, 0.2535, 0]], "relaxed_in": "r²SCAN", "starting_structure": "a calculated one from the Alexandria database"}, "values": {"plasma_frequency_eV": 5.55, "rms_fermi_velocity_1e5_m_per_s": 7.35, "resistivity_times_mean_free_path_1e-16_ohm_m2": 12.3, "lowest_plasma_frequency_eV": 1.37, "highest_plasma_frequency_eV": 7.86, "resistivity_times_mean_free_path_along_best_axis_1e-16_ohm_m2": 6.36, "resistivity_times_mean_free_path_along_worst_axis_1e-16_ohm_m2": 155}, "ground_state": {"method": "r²SCAN", "program": "dft", "energy_above_hull_meV_per_atom": 34, "magnetic_order": "none"}, "notes_on_the_results": {"notes": ["The plasma frequency is 7.86 eV along b, 5.36 along a and 1.37 along c, with a root mean square of 5.55. On their own k-mesh, these sums have 0.43 states per eV and atom at the Fermi level.", "The resistivity times λ is 6.36 × 10⁻¹⁶ Ω m² along b, 12.5 along a and 155 along c, with a harmonic mean of 12.3."]}, "run_times": {"this_property": ["r²SCAN single point with band energies, 3 runs (5 atoms, 576 k-points): from 18 s (bands at 130 k-points) to 20 s (bands at 320 k-points) on 4 vCPUs (AMD EPYC), summing to 57 s.", "BoltzTraP2, band interpolation and Boltzmann transport, 2 runs (5 atoms, 5 bands): 8 s (130 irreducible k-points) and 9 s (320 irreducible k-points) on 4 vCPUs (AMD EPYC).", "Together these used 4.9 vCPU-minutes."]}}